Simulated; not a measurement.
{"film": "amorphous In–Ga–Zn oxide (In:Ga:Zn = 3:1:1)", "defect": "an oxygen vacancy", "method": "Plane-wave PAW DFT in VASP 6.6.1, with the potentials In_d, Ga_d_GW, Zn, O and H, at 450 eV, in a periodic amorphous cell of about 72 metal atoms, made self-consistent at the one k-point (¼, ¼, ¼). Each run begins with a rough one in PBEsol, which in a charged cell gives a BRMIX warning, as it starts from neutral atoms. Every run is a single point at a structure that r²SCAN relaxed in our DFT code, in a cell that a learned potential had quenched. A defect's structure is a minimum from a search about one site. It needn't be the lowest there, nor its charge the stable one. The cell has one defect for about 100 O, and a uniform background cancels any charge. Its O are matched to the perfect film's by the least movement, which also names any vacant site, and a distance from the defect is from the nearest of that site and its H. The O K edge is the absorption of X-rays by one O's 1s electron, in the dipole approximation, as the mean of three polarisations. The cell is made self-consistent, without spin, with a whole 1s electron or half of one taken from that O and from the cell, in the meta-GGA r²SCAN or LAK. With that density held, the empty levels are found at four special k-points. A line's energy is its level, plus the cost in total energy of the whole hole in the same functional, plus one constant for each method, which puts crystalline ZnO's highest peak at 537.6 eV, the median of seven published spectra, which span 1.1 eV. Lines are Gaussians, 1 eV wide at half height, and there are no vibrations or excitations of a second electron. Everything is for 528 to 548 eV. The edge is where the cross-section first reaches 0.25 Mb, the mean energy is weighted by it, and a peak is a maximum that stands out by 3% of the highest. An initial-state shift is the depth of r²SCAN's 1s level with no hole, less the mean in the perfect cell. For that, the levels of the half of the atoms that lie furthest from the defect are aligned with the perfect cell's. The O is the hydroxyl's, or at a vacancy the one within 4 Å whose level the vacancy changes most, up or down. It's compared with the O at the same site of the perfect film. A film's spectrum would be the mean over all its O. The initial-state shifts aren't corrected for the charged defect's periodic images or background. In, Ga and Zn count as bonded to O within 2.65, 2.35 and 2.5 Å, and to H within 2.45, 2.2 and 2.25, and H to O within 1.3.", "film's_making": "The film is modelled by 8 cubic, periodic and stoichiometric cells of 168 atoms, with no surface and no hydrogen of their own. A learned potential cooled each from a melt, at 10 K/ps from 1,900 to 700 K, at no pressure. r²SCAN relaxed the cells to zero pressure, though a cube keeps a shear stress of about 1 GPa, and aged them: it put a vacancy (neutral, and +2) or a proton at each O, or a hydride beside each metal atom, relaxed, undid that and relaxed again, and kept any form that was over 0.04 eV lower with no O–O or metal–metal bond. A wider search can still find lower ones. A sputtered or ALD film isn't made so, and its structure may differ.", "known_errors": "At three sites in r²SCAN with a whole hole, a 3×3×3 mesh in place of the four k-points changed the cross-section by 1% on average, and moved the edge and peaks by at most 0.1 eV, though a faint peak can come or go. No larger cell was tried, and no second code has repeated a spectrum.", "lab_check": "Six measured peaks of crystalline β-Ga₂O₃, In₂O₃ and Mg(OH)₂ were compared with our nearest ones. On the scale that we had fixed beforehand, from the highest peaks of ZnO and MgO, r²SCAN's with a whole hole were 1.0 eV off on average, or 30% of the peaks' spacing, which misses our bar of 15%. That matched different peaks of MgO, so after seeing the spectra we set the scale here on ZnO alone. On it the miss is 0.5 eV (15%) with a whole hole in either functional, which is no fresh test. Half a hole does as well on the oxides, but gives no separate first peak in the hydroxide. The heights weren't checked, and we found no measured spectrum of a film like these or of a defect.", "series": "O K edges: oxygen vacancies in amorphous In–Ga–Zn oxide (In:Ga:Zn = 3:1:1)", "cell": {"name": "cell 6, site 158", "atoms_with_no_defect": "In42 Ga14 Zn14 O98", "side_Å": 13.04, "film's_density_g/cm³": 6.27}, "charge": "+2", "metals_about_the_vacant_site_in_the_perfect_film": "In3Zn", "atoms_within_4_Å_of_the_defect_or_described_below,_by_their_numbers_in_this_cell,_xyz_in_Å": "the vacant site: 0.00 0.00 0.00; O 118: -0.88 1.57 0.49; Zn 57: 1.12 1.37 1.11; O 90: -0.48 0.05 -2.22; In 10: 0.51 -1.63 -1.55; In 12: -2.21 0.07 0.90; In 39: -0.73 2.01 -1.52; O 79: -2.22 -1.73 -0.23; O 96: 0.91 -2.70 0.20; O 83: 0.81 0.24 2.75; O 92: 2.75 0.88 0.35; O 126: 1.19 2.96 -1.10; O 72: -2.11 -0.24 2.87; O 105: 2.59 -1.71 -1.78; Ga 53: -1.06 3.32 1.40; O 82: 0.61 3.06 2.09", "O": "atom 118", "is": "the most changed O within 4 Å", "neighbours_(and_how_many_O_each_metal_has)": "Ga at 1.98 Å (4 O), In at 2.05 Å (4 O), In at 2.06 Å (5 O), Zn at 2.11 Å (4 O)", "from_the_defect_Å": 1.87, "in_the_perfect_film": "Ga at 1.87 Å (4 O), In at 2.09 Å (5 O), In at 2.16 Å (5 O)", "moved_from_there_Å": 1.25, "initial-state_shift_in_r²SCAN_eV": 1.45, "of_which_the_change_from_the_perfect_film_eV": 1.23, "absorption_in_the_perfect_film": {"cross-section_in_Mb_at_every_0.5_eV_from_528_eV": {"r²SCAN, whole hole": "0.00 0.00 0.00 0.00 0.00 0.02 0.06 0.14 0.29 0.55 0.84 1.03 1.01 0.85 0.78 0.85 0.93 0.90 0.77 0.68 0.61 0.53 0.49 0.45 0.43 0.42 0.41 0.42 0.47 0.45 0.39 0.37 0.35 0.35 0.41 0.44 0.41 0.41 0.44 0.42 0.41", "r²SCAN, half a hole": "0.00 0.00 0.00 0.00 0.01 0.04 0.09 0.18 0.34 0.54 0.75 0.91 0.92 0.86 0.89 0.99 1.06 1.05 1.01 0.99 0.84 0.71 0.63 0.56 0.54 0.51 0.51 0.56 0.58 0.53 0.48 0.43 0.40 0.45 0.50 0.48 0.48 0.50 0.48 0.47 0.47", "LAK, whole hole": "0.00 0.00 0.00 0.00 0.00 0.02 0.06 0.13 0.30 0.56 0.83 1.02 0.99 0.84 0.79 0.83 0.87 0.86 0.75 0.65 0.58 0.51 0.47 0.43 0.41 0.40 0.39 0.41 0.47 0.46 0.39 0.37 0.35 0.36 0.41 0.43 0.41 0.42 0.43 0.41 0.39"}, "peaks_in_eV_(and_Mb)": {"r²SCAN, whole hole": "533.7 (1.05), 536.1 (0.93), 542.1 (0.48), 545.4 (0.44)", "r²SCAN, half a hole": "533.7 (0.93), 536.2 (1.07), 541.9 (0.59), 545.0 (0.50)", "LAK, whole hole": "533.7 (1.04), 536.1 (0.88), 542.2 (0.48), 545.4 (0.43)"}, "edge_eV": {"r²SCAN, whole hole": 531.9, "r²SCAN, half a hole": 531.74, "LAK, whole hole": 531.89}, "mean_energy_eV": {"r²SCAN, whole hole": 538.58, "r²SCAN, half a hole": 538.79, "LAK, whole hole": 538.57}}, "absorption_with_the_defect": {"cross-section_in_Mb_at_every_0.5_eV_from_528_eV": {"r²SCAN, whole hole": "0.00 0.00 0.00 0.00 0.00 0.00 0.02 0.11 0.20 0.32 0.60 0.82 0.89 0.91 0.98 1.07 0.96 0.79 0.78 0.85 0.82 0.69 0.61 0.56 0.50 0.48 0.50 0.50 0.49 0.45 0.42 0.39 0.35 0.30 0.27 0.28 0.29 0.28 0.28 0.30 0.34", "r²SCAN, half a hole": "0.00 0.00 0.00 0.00 0.00 0.01 0.05 0.13 0.24 0.40 0.58 0.73 0.83 0.89 1.00 1.10 1.00 0.90 0.98 1.11 1.02 0.91 0.84 0.72 0.63 0.63 0.63 0.65 0.62 0.57 0.55 0.49 0.41 0.35 0.34 0.34 0.32 0.31 0.32 0.36 0.39", "LAK, whole hole": "0.00 0.00 0.00 0.00 0.00 0.00 0.04 0.15 0.20 0.35 0.63 0.82 0.87 0.89 0.95 1.02 0.89 0.74 0.75 0.83 0.80 0.67 0.59 0.54 0.47 0.46 0.47 0.46 0.46 0.45 0.41 0.38 0.33 0.29 0.26 0.27 0.29 0.29 0.29 0.30 0.34"}, "peaks_in_eV_(and_Mb)": {"r²SCAN, whole hole": "535.5 (1.07), 537.6 (0.86)", "r²SCAN, half a hole": "535.4 (1.10), 537.5 (1.11)", "LAK, whole hole": "535.4 (1.02), 537.6 (0.84)"}, "edge_eV": {"r²SCAN, whole hole": 532.29, "r²SCAN, half a hole": 532.03, "LAK, whole hole": 532.26}, "mean_energy_eV": {"r²SCAN, whole hole": 538.44, "r²SCAN, half a hole": 538.72, "LAK, whole hole": 538.41}}, "change_from_the_perfect_film_eV": {"edge": {"r²SCAN, whole hole": 0.39, "r²SCAN, half a hole": 0.29, "LAK, whole hole": 0.37}, "mean energy": {"r²SCAN, whole hole": -0.14, "r²SCAN, half a hole": -0.07, "LAK, whole hole": -0.16}}, "run_times": ["r²SCAN ground state, with core levels and field gradients, in VASP, 2 runs (167 to 168 atoms): 603 to 889 s each on 16 vCPUs (AMD EPYC, Intel Xeon).", "r²SCAN single point with a core hole, and its absorption at that density, in VASP, 2 runs (167 to 168 atoms): 2,635 to 2,655 s each on 16 vCPUs (AMD EPYC).", "r²SCAN single point with half a core hole, and its absorption at that density, in VASP, 2 runs (167 to 168 atoms): 2,287 to 2,880 s each on 16 vCPUs (AMD EPYC).", "LAK single point with a core hole, and its absorption at that density, in VASP, 2 runs (167 to 168 atoms): 2,736 to 4,456 s each on 16 vCPUs (AMD EPYC).", "LAK ground state, with core levels and field gradients, in VASP, 2 runs (167 to 168 atoms): 982 to 1,070 s each on 16 vCPUs (AMD EPYC)."]}